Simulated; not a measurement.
{"formula": "Sc4Co2PtZn", "space_group": "R-3m", "property": "Bader charges", "method": {"name": "r²SCAN, with Bader's analysis of the density", "program": "our DFT code", "known_error": "In our tests on over 100 crystals, our DFT code's and VASP's mean charges of an element differed by 0.01 e in the median, and by about 0.3 e at most, in perchlorates, where our DFT code's match a calculation with all the electrons."}, "notes": ["Sites are numbered by element in the order of the structure's list, and are given only where an element's atoms differ by 0.05 e or more.", "A Bader charge is not an oxidation state: in a salt it's usually smaller, and in an alloy it also counts how the atoms share the space.", "Our own script averages the atoms' charges, and gives any maximum of the density on a bond between two like atoms of a non-metal or metalloid to those atoms.", "Electrons between the atoms, as in an electride, count as an atom's unless the density has a maximum there.", "The values leave out spin–orbit coupling.", "The remaining notes are on the crystal's structure and ground state.", "r²SCAN puts the magnetic metals Cr, Fe and Co too low in energy beside many of their compounds, so one that has been made can seem unstable, most of all where that element is among its competing phases.", "r²SCAN can give a metal moments that are too large, or that the real one lacks, and can choose the wrong order."], "values": {"mean_charges_e": {"Sc": 1.51, "Co": -1.22, "Pt": -2.3, "Zn": -1.31}, "charges_of_unlike_sites_e": {"Sc1": 1.48, "Sc2": 1.54}, "mean_basin_volumes_Å3": {"Sc": 10.9, "Co": 20.8, "Pt": 28.1, "Zn": 21.9}}, "structure": {"cell": {"a": 4.567, "c": 22.469}, "sites": [["Sc", "6c", 0, 0, 0.1241], ["Sc", "6c", 0, 0, 0.3745], ["Co", "6c", 0, 0, 0.2494], ["Pt", "3a", 0, 0, 0], ["Zn", "3b", 0, 0, 0.5]], "relaxed_in": "r²SCAN", "starting_structure": "a calculated one from the Alexandria database"}, "ground_state": {"method": "r²SCAN", "program": "our DFT code", "energy_above_hull_meV_per_atom": 21, "magnetic_order": "antiferromagnetic"}, "run_times": {"this_property": ["Our DFT code, r²SCAN single point with Bader charges (16 atoms, 432 k-points, spin-polarised): 71 s on 16 vCPUs (AMD EPYC)."]}}